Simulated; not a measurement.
{"formula": "SrCaYBiO6", "space_group": "P-1", "property": "electronic permittivity and Born charges", "method": {"name": "HSE06 perturbation theory, with the ions held, on the structure from r²SCAN", "program": "dft", "known_error": "In our tests of HSE06 on 19 crystals without moments, the electronic permittivity was typically 2% from the measured one, and at worst 35% too low."}, "notes": ["The indices and the reflectance, at normal incidence, hold well below the gap and above the vibrations, and the polarisability is by Clausius and Mossotti's relation. A single permittivity is a mean over directions, and the single index and the reflectance follow from the mean electronic permittivity. The principal indices are listed lowest first, and the birefringence is their spread.", "Tensors have x along a and y in the plane of a and b, and a Born tensor is that of the atom at its site's listed position, with a row for each direction of the field. An element's sites are numbered in the structure's order.", "The structure's stability wasn't tested in HSE06.", "The values leave out spin–orbit coupling.", "The remaining notes are on the crystal's structure and ground state.", "The gap in r²SCAN is typically 20 to 30% too narrow, by our tests."], "caution": "The crystal's structure or ground state is in some doubt; see the notes after the results.", "values": {"electronic_permittivity": 3.92, "refractive_index": 1.98, "principal_refractive_indices": [1.971, 1.979, 1.992], "birefringence": 0.021, "reflectance_below_the_gap": 0.108, "electronic_polarisability_Å3_per_formula_unit": 16.9, "electronic_permittivity_tensor": [[3.93, 0.02, 0], [0.02, 3.96, 0], [0, 0, 3.89]], "born_charges_e": [{"site": "Sr", "mean": 2.44, "tensor": [[2.47, -0.09, -0.07], [-0.17, 2.44, 0.02], [0.04, 0.1, 2.42]]}, {"site": "Ca", "mean": 2.43, "tensor": [[2.49, 0.15, -0.1], [0.23, 2.46, -0.01], [0.06, -0.13, 2.33]]}, {"site": "Y1", "mean": 4.25, "tensor": [[4.2, 0.46, 0.54], [-0.28, 4.39, -0.15], [-0.54, -0.25, 4.16]]}, {"site": "Y2", "mean": 4.26, "tensor": [[4.24, -0.32, 0.63], [0.39, 4.31, 0.01], [-0.39, 0.36, 4.24]]}, {"site": "Bi1", "mean": 4.77, "tensor": [[4.72, 0.21, -0.3], [-0.15, 4.84, 0.13], [0.27, 0.08, 4.75]]}, {"site": "Bi2", "mean": 4.81, "tensor": [[4.8, -0.24, -0.34], [0.17, 4.83, 0], [0.21, -0.13, 4.79]]}, {"site": "O1", "mean": -2.3, "tensor": [[-1.99, 0.07, -0.12], [0.17, -1.75, -0.03], [-0.06, 0.01, -3.17]]}, {"site": "O2", "mean": -2.32, "tensor": [[-2.44, -0.69, 0.03], [-0.75, -2.71, 0.12], [0.05, 0.16, -1.82]]}, {"site": "O3", "mean": -2.35, "tensor": [[-2.58, -0.76, 0.01], [-0.71, -2.62, -0.07], [0.05, -0.06, -1.84]]}, {"site": "O4", "mean": -2.31, "tensor": [[-2.53, 0.67, 0.03], [0.66, -2.56, 0.07], [0.07, 0.03, -1.83]]}, {"site": "O5", "mean": -2.31, "tensor": [[-2.43, 0.64, 0.04], [0.69, -2.68, -0.16], [0.05, -0.16, -1.82]]}, {"site": "O6", "mean": -2.32, "tensor": [[-1.96, -0.06, -0.1], [-0.17, -1.77, 0.07], [-0.04, 0.01, -3.24]]}]}, "structure": {"cell": {"a": 5.788, "b": 5.964, "c": 8.309, "alpha": 90.01, "beta": 89.86, "gamma": 89.89}, "sites": [["Sr", "2i", 0.0106, 0.5501, 0.2491], ["Ca", "2i", 0.4864, 0.0485, 0.2502], ["Y", "1a", 0, 0, 0], ["Y", "1h", 0.5, 0.5, 0.5], ["Bi", "1b", 0, 0, 0.5], ["Bi", "1e", 0.5, 0.5, 0], ["O", "2i", 0.1164, 0.0294, 0.7406], ["O", "2i", 0.1903, 0.2895, 0.4474], ["O", "2i", 0.2052, 0.3071, 0.045], ["O", "2i", 0.294, 0.8091, 0.4384], ["O", "2i", 0.3154, 0.7948, 0.063], ["O", "2i", 0.4062, 0.5585, 0.7589]], "relaxed_in": "r²SCAN", "starting_structure": "a calculated one from the Materials Project"}, "ground_state": {"method": "r²SCAN", "program": "dft", "energy_above_hull_meV_per_atom": 3, "magnetic_order": "none"}, "notes_on_the_results": {"notes": ["The remaining notes are on the crystal's structure and ground state.", "Learned potentials relaxed some other structures of this formula and put them higher, and DFT didn't calculate them, so one may still be lower."]}, "run_times": {"this_property": ["HSE06 single point (20 atoms, 18 k-points): 13 s on 16 vCPUs (AMD EPYC).", "HSE06 DFPT permittivity and Born charges with their ground state (20 atoms, 18 k-points, further k-points of its own for the field's response): 4.3 min on 16 vCPUs (Intel Xeon).", "Together these used 72 vCPU-minutes."]}}